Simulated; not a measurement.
{"formula": "CaZrV2O8", "space_group": "I-4m2", "property": "point defect", "of": {"defect": "interstitial H"}, "method": {"name": "r²SCAN supercell at one k-point, searched from several starting structures in PBEsol, corrected for its size, and set against HSE06's band edges", "program": "VASP 6.6.1, with our DFT code for the band edges and the permittivity, and pydefect 0.10.1 for the correction"}, "notes": ["Charges from +1 to −1 were calculated, in a supercell of 72 atoms whose images lie 9.9 Å apart. There, at one mean-value k-point, away from Γ, VASP relaxed twelve defect structures with PBEsol, and then, with r²SCAN, the best at each charge that the defect held. A relaxation stops, often at its first step in the second functional, once it is predicted to gain under 4 meV more in the first or 8 meV in the second, and that gain is counted. One that runs out of steps may have up to 50 meV left. The size correction (after Kumagai and Oba) uses a static permittivity of 13 to 21 by axis.", "Only its likeliest places were calculated, so a lower one may have been missed. Only the nearest neighbours are listed, so longer bonds may be left out. In such a compound of V, HSE06's gap may be too wide as well as too narrow, and the levels' depths err with it. The edges' error also passes into the formation energies of charged states, and of those with a shallow or localised carrier.", "The remaining notes are on the crystal's structure and ground state.", "In our tests on thirteen oxides of pentavalent V, the gap in r²SCAN was from 13% narrower than the measured one to 30% wider, and more often wider."], "caution": "Some of these results are doubtful; see the notes after them.", "values": {"host_band_gap_eV": 3.98, "stable_charges": [1, 0], "further_charges_may_be_stable": true, "transition_levels": [{"charges": "+1/0", "above_valence_band_eV": 3.08, "below_conduction_band_eV": 0.9, "kind": "electron localised at the defect"}], "formation_energy_with_fermi_level_at_valence_band_top_eV": {"+1": -2.18, "0": 0.91}, "formation_energy_with_fermi_level_in_mid_gap_eV": -0.19, "growth_for_these_energies": {"favours_the_defect": "most", "chemical_potentials_from_elements_at_0_K_eV": {"H": -0.71}, "in_equilibrium_with": ["H₂ gas at 1000 K and 1 bar"]}, "unpaired_electrons": {"+1": 0, "0": 1}, "capture_of_a_carrier": {"charge_before": 0, "captures": "hole", "zero_phonon_line_eV": 3.09, "relaxation_energy_eV": 0.99, "mean_phonon_energy_meV": 75, "huang_rhys_factor": 13.3, "classical_barrier_to_nonradiative_capture_eV": 1.1, "emission_peak_if_radiative_eV": 2.09, "emission_width_at_300_K_eV": 0.68}}, "structure": {"cell": {"a": 7.011, "c": 6.143}, "sites": [["Ca", "2a", 0, 0, 0], ["Zr", "2c", 0, 0.5, 0.25], ["V", "2b", 0, 0, 0.5], ["V", "2d", 0, 0.5, 0.75], ["O", "8i", 0.1964, 0, 0.6649], ["O", "8i", 0.3219, 0, 0.0612]], "relaxed_in": "r²SCAN", "starting_structure": "a calculated one from the Materials Project"}, "ground_state": {"method": "r²SCAN", "program": "our DFT code", "energy_above_hull_meV_per_atom": 0, "magnetic_order": "none"}, "notes_on_the_results": {"notes": ["Aligned by the mean electrostatic potential, HSE06's valence-band top lies 0.67 eV below r²SCAN's, and its conduction-band bottom 0.45 eV above r²SCAN's, whose gap is 2.86 eV with the supercell's settings. Unless it is said below, a deep level stays put while those edges move, so its depth changes by that edge's shift.", "At the level (+1/0) the electron is localised on a single V (one with 4 O neighbours). Its energy is taken from the orbital that it fills, in the distorted cell with that orbital empty, since r²SCAN would spread it out, and moves with the conduction-band bottom from r²SCAN to HSE06. It isn't known whether the defect can turn negative, since no starting structure put a second electron into the first one's distortion.", "At a charge of +1, it has 1 O at 1.01 Å. At a charge of 0 the defect has the localised electron. 78% of its orbital is on one V, with 9% on one O nearby. The V's 4 bonds to O, of 1.67 to 1.84 Å, lengthen by between 0.05 and 0.08 Å.", "At a charge of 0 the defect can capture a hole from the valence-band top, which frees 3.09 eV. The atoms then move, by 1.9 amu^½ Å in mass-weighted distance, and give 0.99 eV to phonons, so the emission peaks at 2.09 eV. Of that relaxation, 0.32 eV is the correction for the cell's size, mostly for the ions' polarisation beyond it. The motion and its forces are only those within the cell. By the forces that set off that motion, the phonons' mean energy is 75 meV, and so the Huang–Rhys factor is 13. That makes the band 0.64 eV wide at half its height in the cold, and 0.68 eV at 300 K. The two states' parabolas cross 1.1 eV up, which is the classical barrier to capture without light. Any error in HSE06's gap passes into these energies. Stiff modes rule the phonons' mean energy, so the Huang–Rhys factor is a lower bound. The hole is taken from its band's edge, though by this method it first traps itself in this crystal, by 0.35 eV, which would lower the zero-phonon line by as much. In our tests in GaN, this method's emission peaks were 0.15 to 0.9 eV too low.", "With the Fermi level at the valence-band top, the formation energy is 6.12 eV at a charge of −1. By these runs that charge is never stable, and in a larger cell the defect may not keep it.", "H₂ is taken as no richer than at 1000 K and 1 bar, and all else is at 0 K. Steam and hydrogen's other gaseous compounds are counted only as solids at 0 K, so in a crystal that hydrogen reduces easily the true formation energy is higher. With the Fermi level less than 2.18 eV above the valence-band top its energy is below zero, so it would form until it had pushed the Fermi level back."], "on_the_method": {"known_error": "This sort of defect wasn't checked systematically, but donors' levels deeper than 0.1 eV were 0.4 eV from measured ones on average, and anion vacancies' 0.6 eV; formation energies were 0.5 eV off for Schottky and Frenkel pairs, nearly all in halides, and a like calculation of neutral oxygen vacancies was 0.8 eV off."}}, "run_times": {"this_property": ["Our DFT code, r²SCAN single point (12 atoms, 4×4×4 k-mesh): 4 s on 4 vCPUs (AMD EPYC 9R45).", "Our DFT code, HSE06 single point with band energies (12 atoms, 4×4×4 k-mesh, bands at 1 k-point): 28 s on 16 vCPUs (AMD EPYC).", "Our DFT code, r²SCAN single point with band energies (12 atoms, 5×5×5 k-mesh, bands at 4 k-points): 8 s on 4 vCPUs (AMD EPYC).", "Our DFT code, r²SCAN DFPT Γ-point phonons, permittivity and Born charges with their ground state (12 atoms, 5×5×5 k-mesh, further k-points of its own for the field's response): 1.8 min on 4 vCPUs (Intel Xeon Platinum 8488C).", "pydefect, finite-size charge corrections, 18 runs: 2 to 3 s each on 4 vCPUs, summing to 46 s.", "Its runs, timed or not, include those on the perfect crystal, and any on an element, but not those behind its hull of competing phases."]}}